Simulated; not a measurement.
{"formula": "Ti6ZnSn", "space_group": "P-6m2", "property": "electric field gradients and quadrupole couplings", "method": {"name": "r²SCAN", "program": "dft", "known_error": "In our tests on 74 crystals, none a known magnet or with a U, 83 quadrupole couplings lay typically 10% from the measured ones, but small ones can be far off, and in four salts with nearly degenerate d orbitals Fe's Mössbauer splittings were mostly 1.6 to 3 times too large."}, "notes": ["The gradients are for atoms at rest. Vzz is the tensor's principal value of largest size. A coupling is the size of eQVzz/h, for the isotope's tabulated quadrupole moment Q (Stone, IAEA, INDC(NDS)-0833, 2021). A site's number counts its element's sites in the structure's order.", "Spin–orbit coupling is left out, which can move the gradients at and beside Sn. In our tests it moved some heavy elements' by next to nothing, and Bi's in Bi₂Se₃ by over half.", "The gradients are those of the magnetic state, whose order, uneven filling of the orbitals or slight distortion can give a site a gradient or an asymmetry that the structure's symmetry forbids. Where it makes a site's atoms differ, the largest is given. An NQR line leaves out the hyperfine field of that order, which would split it."], "caution": "Some of these results are doubtful; see the notes after them.", "structure": {"cell": {"a": 5.79, "c": 4.725}, "sites": [["Ti", "3j", 0.4999, 0.5001, 0], ["Ti", "3k", 0.8354, 0.1646, 0.5], ["Zn", "1a", 0, 0, 0], ["Sn", "1d", "1/3", "2/3", 0.5]], "relaxed_in": "r²SCAN", "starting_structure": "a calculated one from the Alexandria database"}, "values": {"sites": {"Ti1": {"Vzz_1e21_V_per_m2": -1.86, "asymmetry": 0.07, "isotope": "49Ti", "quadrupole_coupling_size_MHz": 11.1, "highest_NQR_line_MHz": 2.38}, "Ti2": {"Vzz_1e21_V_per_m2": -2.47, "asymmetry": 0.17, "isotope": "49Ti", "quadrupole_coupling_size_MHz": 14.7, "highest_NQR_line_MHz": 3.15}, "Zn": {"Vzz_1e21_V_per_m2": 1.24, "asymmetry": 0.0, "Vzz_axis": "along c", "isotope": "67Zn", "quadrupole_coupling_size_MHz": 3.66, "highest_NQR_line_MHz": 1.1}, "Sn": {"Vzz_1e21_V_per_m2": 0.8, "asymmetry": 0.0}}}, "ground_state": {"method": "r²SCAN", "program": "dft", "energy_above_hull_meV_per_atom": 30, "magnetic_order": "ferrimagnetic", "kind_of_order_is_decided_in_this_method": false}, "notes_on_the_results": {"notes": ["At Ti1, Ti2 and Sn, a coarser mesh of k-points may change the gradient by up to a quarter, or by 0.04 × 10²¹ V/m² where it is small.", "The remaining notes are on the crystal's structure and ground state.", "DFT often gives a metal weak moments that the real one lacks, so this one's may not be real."]}, "run_times": {"this_property": ["r²SCAN single point with electric field gradients, 2 runs (8 atoms, spin-polarised): 41 s (1,694 k-points) and 77 s (3,332 k-points) on 16 vCPUs (AMD EPYC)."]}}